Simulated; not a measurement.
{"formula": "CeMgNi4", "space_group": "F-43m", "property": "vacancy", "of": {"defect": "Mg vacancy", "charge": 0}, "method": {"name": "r²SCAN supercell, relaxed in a fixed cell", "program": "dft", "known_error": "In 25 pure metals the vacancy's energy was 0.3 eV from the measured one on average and up to 1.1 eV off; no alloy or metallic compound was checked, and of magnetic compounds only two oxides, whose O vacancies were 0.3 and 0.9 eV too high."}, "notes": ["It is in a supercell of 48 atoms that repeats every 9.8 Å.", "Without a U, a semilocal functional misjudges the 4f shell of Ce. So a vacancy that changes the number of 4f electrons may be 1 eV or more off, and in an oxide one that adds to them is probably too cheap.", "In the compound the chemical potential of Mg is at most its element's, and wherever it is lower, the vacancy costs less by as much.", "The remaining notes are on the crystal's structure and ground state.", "r²SCAN leaves the 4f electron of trivalent Ce at the Fermi level, which can make an insulator a metal. A partly filled 4f shell has several states in r²SCAN, and a calculation can end in one that is up to 0.1 eV per atom above the lowest."], "values": {"formation_energy_with_its_atom_put_in_its_element_eV": 0.72, "the_same_with_no_atom_moved_eV": 1.69, "element_as": "hcp Mg (space group P6_3/mmc)", "change_of_net_moment_muB": 0.0}, "structure": {"cell": {"a": 6.962}, "sites": [["Ce", "4a", 0, 0, 0], ["Mg", "4c", 0.25, 0.25, 0.25], ["Ni", "16e", 0.6236, 0.6236, 0.6236]], "relaxed_in": "r²SCAN", "starting_structure": "a calculated one from the Materials Project"}, "ground_state": {"method": "r²SCAN", "program": "dft", "energy_above_hull_meV_per_atom": 0, "magnetic_order": "none"}, "notes_on_the_results": {"notes": ["Relaxing moves the nearest atoms: 12 Ni by 0.07 Å outwards; 4 Ce by 0.33 Å inwards.", "A learned potential (PET-OMat) gave DFT its first guess, and found no other low minimum by pushing the atoms around this vacancy. From the undistorted crystal, DFT reached the same energy."]}, "run_times": {"this_property": ["The learned potential PET-OMat, relaxations of a supercell with a vacancy (47 atoms, 1 defect position): 21 s on 16 vCPUs (AMD EPYC).", "r²SCAN relaxation in a fixed cell, 3 runs (3×3×3 k-mesh): from 10 s (47 atoms, 3 steps) to 24 s (47 atoms, 6 steps) on 16 vCPUs, summing to 47 s.", "r²SCAN single point, 5 runs (47 atoms): from 20 s (3×3×3 k-mesh, spin-polarised) to 30 s (6×6×6 k-mesh) on 16 vCPUs (AMD EPYC), summing to 1.9 min.", "r²SCAN single point, 3 runs: from 2 s (6 atoms, 6×6×6 k-mesh) to 17 s (47 atoms, 3×3×3 k-mesh) on 4 vCPUs (AMD EPYC), summing to 25 s.", "Together these used 50 vCPU-minutes.", "Its runs, timed or not, include those on the perfect crystal, but not any shared ones behind its element's energy."]}}